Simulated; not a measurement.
{"formula": "SeCl4", "space_group": "C2/c", "property": "relaxed structure and ground state", "method": {"name": "PBEsol", "program": "dft", "in_general": "The crystal is relaxed with density functional theory in a plane-wave PAW code, using PBEsol, a GGA functional, with spin. DFT starts from a learned potential's guess (PET-MAD or PET-OMat) where that lies near the starting structure, and from the starting structure too where the guess goes far. A few collinear magnetic orders are tried wherever a moment survives, and the relaxation keeps the starting symmetry unless such an order lowers it. All this is at 0 K, for perfectly ordered crystals, without zero-point energy, spin–orbit coupling, a Hubbard U or long-range dispersion forces."}, "structure": {"cell": {"a": 17.227, "b": 9.876, "c": 15.657, "beta": 114.96}, "sites": [["Se", "8f", 0.0008, 0.237, 0.3814], ["Se", "8f", 0.1304, 0.4707, 0.8095], ["Cl", "8f", 0.0005, 0.4872, 0.8655], ["Cl", "8f", 0.001, 0.014, 0.3697], ["Cl", "8f", 0.1037, 0.2489, 0.0732], ["Cl", "8f", 0.1066, 0.2499, 0.5229], ["Cl", "8f", 0.1185, 0.2471, 0.8029], ["Cl", "8f", 0.1168, 0.2543, 0.3038], ["Cl", "8f", 0.2238, 0.4832, 0.7475], ["Cl", "8f", 0.225, 0.4797, 0.9581]], "relaxed_in": "PBEsol", "starting_structure": "a measured one from the Crystallography Open Database", "before_relaxation": {"space_group": "C2/c", "cell": {"a": 16.548, "b": 9.81, "c": 15.029, "beta": 116.95}, "sites": [["Se", "8f", 0.0031, 0.2327, 0.3896], ["Se", "8f", 0.1404, 0.4714, 0.8175], ["Cl", "8f", 0.0012, 0.486, 0.8734], ["Cl", "8f", 0.0019, 0.0126, 0.3757], ["Cl", "8f", 0.1036, 0.2456, 0.0665], ["Cl", "8f", 0.114, 0.2448, 0.5376], ["Cl", "8f", 0.1299, 0.2492, 0.8092], ["Cl", "8f", 0.1309, 0.2475, 0.3143], ["Cl", "8f", 0.2363, 0.4841, 0.7573], ["Cl", "8f", 0.239, 0.4748, 0.9737]]}}, "values": {"volume_Å3_per_atom": 30.19, "density_g_per_cm3": 2.43, "formation_energy_eV_per_atom": -0.443, "band_gap_eV": 3.04, "least_direct_gap_eV": 3.09, "magnetic_order": "none"}, "measured": ["Measured at an unlisted temperature: a = 16.548 Å, b = 9.810 Å, c = 15.029 Å and β = 116.95° (Zeitschrift für Naturforschung B 36, 1516, 1981; COD 7221331). The relaxed volume is 11.0% larger. In the measured cell, the relaxed fractional coordinates put every atom within 0.25 Å of its measured place."], "notes_on_the_results": {"notes": ["Relaxed SeCl₄: space group C2/c, 40 atoms in the primitive cell, 30.19 Å³ per atom, 2.43 g/cm³", "Neighbours: Se1 and Se2 have 6 Cl (3 at 2.20 to 2.22 and 3 at 2.72 to 2.75 Å) [SeCl₃ trigonal pyramid]. Cl1 and Cl6 have 3 Se at 2.72 to 2.75 Å. Cl2, Cl3, Cl4, Cl5, Cl7 and Cl8 have 1 Se at 2.20 to 2.22 Å.", "The strongest bonds, judged by their lengths, form separate Se₄Cl₁₆ groups, and the shortest contact between those is Cl–Cl at 3.67 Å.", "Formation energy: −0.443 eV per atom, from trigonal Se (space group P3_121) and Cl₂ molecules.", "Magnetism: no moments survive from a start with parallel spins.", "Band gap (PBEsol): 3.04 eV, indirect, from a point near k = (0.83, 0.06, −0.33) to the zone-boundary point k = (0.5, 0.5, 0). The least direct gap is 3.09 eV, at a point near k = (0.25, 0.55, −0.01). Here k is in the reciprocal axes of the conventional cell."]}, "run_times": {"this_calculation": ["The learned potential PET-MAD, first guess at the structure, which DFT may not use (40 atoms): 12 s on 4 vCPUs (AMD EPYC).", "PBEsol single point (40 atoms, 15 k-points, spin-polarised): 22 s on 16 vCPUs (AMD EPYC).", "PBEsol relaxation, 2 runs (40 atoms): 39 s (15 k-points, 10 steps) and 43 s (48 k-points, 2 steps) on 16 vCPUs.", "PBEsol single point with band energies, 3 runs (40 atoms, 15 k-points): from 25 s (bands at 15 k-points) to 35 s (bands at 32 k-points) on 16 vCPUs, summing to 95 s.", "Together these used 54 vCPU-minutes."]}}